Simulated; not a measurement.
{"formula": "Sr11In3Ga4", "space_group": "Fm-3m", "property": "magnetic ground state among collinear orders", "method": {"name": "r²SCAN", "program": "dft", "known_error": "On metals with no moment on V to Ni or in an f shell in our tests, it told rightly whether a magnet has a net moment or is an antiferromagnet in 4 of 7, gave moments to 7 of 18 that have no magnetic order, and made weak magnets' moments several times too large. Its competing phases and elements may have used one too. Put on one zero, their energies agreed within 0.13 meV per atom in nine of ten, but about one magnetic run in fifty ended in another state."}, "notes": ["The moments are spins alone, and a site's is that within a sphere whose radius is about 0.4 of its atom's shortest bond.", "A label such as Sr2 counts that element's sites, in the structure's order."], "caution": "Some of these results are doubtful; see the notes after them.", "values": {"magnetic_order": "antiferromagnetic", "kind_of_order_is_decided_in_this_method": true, "net_moment_μB_per_formula_unit": 0.0, "site_moments_μB": {"Sr2": [0.04, -0.04], "In": [0.25, -0.25, 0.21, -0.21]}, "list_of_orders": [{"order": "the ground state's order (spins opposed in 2/3 of the In–In pairs at 6.89 Å)", "energy_meV_per_magnetic_atom": -5.5}, {"order": "spins opposed in half of the In–In pairs at 6.89 Å", "energy_meV_per_magnetic_atom": -3.0}, {"order": "parallel spins", "energy_meV_per_magnetic_atom": 0}, {"order": "no moments", "energy_meV_per_magnetic_atom": 11.1}]}, "structure": {"cell": {"a": 17.367}, "sites": [["Sr", "4a", 0, 0, 0], ["Sr", "4b", 0.5, 0.5, 0.5], ["Sr", "32f", 0.3667, 0.3667, 0.3667], ["Sr", "48h", 0, 0.1693, 0.1693], ["In", "24e", 0.2809, 0, 0], ["Ga", "32f", 0.1947, 0.1947, 0.1947]], "relaxed_in": "r²SCAN", "starting_structure": "a calculated one from the Materials Project"}, "ground_state": {"method": "r²SCAN", "program": "dft", "energy_above_hull_meV_per_atom": 5}, "notes_on_the_results": {"notes": ["By their coarse meshes of k-points, the list's energies can be several meV off.", "Spins are parallel out to 5.38 Å, and opposed in 2/3 of the In–In pairs at 6.90 Å and in none at 7.61 Å. The spins form (100) layers 1.1 to 3.8 Å apart, three up and three down. DFT often gives a metal weak moments that the real one lacks, so this one's may not be real.", "This is the lowest state found from ten collinear starts. The list's distances and energies, per In, are from rougher runs with fewer k-points, on the structure relaxed from parallel spins. With the two compared states relaxed and with the full k-points, this state lies 5.7 meV per In below parallel spins."]}}